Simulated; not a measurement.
{"formula": "Sr2MgCu3Ga4", "space_group": "P-4m2", "property": "relaxed structure and formation energy", "method": {"name": "r²SCAN", "program": "dft", "known_error": "On alloys and other crystals with few anions or none in our tests, it missed measured formation enthalpies by 0.05 eV per atom and volumes by 1.5% on average. Its competing phases and elements may have used any of our builds. Put on one zero, their energies agreed within 0.13 meV per atom in nine of ten, but about one magnetic run in fifty ended in another state."}, "notes": ["A learned potential took the relaxation's first steps, and DFT finished it. No distortion of lower symmetry was looked for, except any that an order of spins or orbitals brings, so the crystal may be unstable against one.", "The hull is built from a list of measured and predicted phases of these elements, in the same method. Most of those were relaxed by a learned potential and then loosely by DFT, which in a few left the potential's cell as it was.", "In our tests the cohesive energies of 22 transition metals missed by 0.4 eV per atom on average, and a compound carries its elements' errors in proportion.", "The states at the Fermi level are averaged over about 0.1 eV.", "A label such as Cu1 counts that element's sites, in the structure's order.", "The formation energy is relative to fcc Sr (ferromagnetic in r²SCAN, unlike the real metal; the moments lower that metal by about 8 meV per Sr atom), hcp Mg, fcc Cu and α-Ga.", "Our list of phases has no other structure of this formula, so none was compared."], "values": {"formation_energy_eV_per_atom": -0.296, "energy_above_hull_meV_per_atom": 103, "cohesive_energy_eV_per_atom": 3.13, "band_gap_eV": 0.0, "states_at_fermi_level_per_eV_per_atom": 0.51, "unenhanced_sommerfeld_coefficient_mJ_per_K2_per_mol_of_atoms": 1.21, "density_g_per_cm3": 5.6, "volume_Å3_per_atom": 19.85, "magnetic_order": "none", "dimensions_of_bonding": 3, "is_polar": false, "nearest_neighbours_Å": {"Cu–Ga": 2.51, "Mg–Ga": 2.67, "Sr–Ga": 3.27}, "neighbours": {"Sr": "8 Ga (4 at 3.27 and 4 at 3.36 Å), 6 Cu (4 at 3.28 and 2 at 3.55 Å) and 2 Mg at 3.55 Å", "Mg": "4 Ga at 2.67 Å, 4 Cu at 3.03 Å and 4 Sr at 3.55 Å [distorted cuboctahedron]", "Cu1": "4 Ga at 2.67 Å, 4 Mg at 3.03 Å and 4 Sr at 3.55 Å [distorted cuboctahedron]", "Cu2": "5 Ga at 2.51 Å and 4 Sr at 3.28 Å", "Ga1 and Ga2": "4 Cu at 2.51 Å, 4 Ga at 3.03 Å and 4 Sr at 3.36 Å [distorted cuboctahedron]", "Ga3": "3 Cu (1 at 2.51 and 2 at 2.67 Å), 2 Mg at 2.67 Å and 4 Sr at 3.27 Å"}, "lowest_mixture_of_other_formulas": [{"formula": "SrGa2", "space_group": "P6/mmm", "share_of_atoms": 0.6, "formation_energy_eV_per_atom": -0.602, "structure_is_from": "the Materials Project"}, {"formula": "MgCu2", "space_group": "Fd-3m", "share_of_atoms": 0.3, "formation_energy_eV_per_atom": -0.126, "structure_is_from": "the Materials Project"}, {"formula": "Cu", "share_of_atoms": 0.1}], "energy_above_that_mixture_meV_per_atom": 103}, "structure": {"cell": {"a": 4.279, "c": 10.844}, "sites": [["Sr", "2g", 0, 0.5, 0.2608], ["Mg", "1a", 0, 0, 0], ["Cu", "1b", 0.5, 0.5, 0], ["Cu", "2g", 0, 0.5, 0.6213], ["Ga", "1c", 0.5, 0.5, 0.5], ["Ga", "1d", 0, 0, 0.5], ["Ga", "2g", 0, 0.5, 0.8529]], "relaxed_in": "r²SCAN", "before_relaxation": {"source": "a calculated one from the Alexandria database", "space_group": "P-4m2", "cell": {"a": 4.327, "c": 10.892}, "sites": [["Sr", "2g", 0, 0.5, 0.2612], ["Mg", "1a", 0, 0, 0], ["Cu", "1b", 0.5, 0.5, 0], ["Cu", "2g", 0, 0.5, 0.6221], ["Ga", "1c", 0.5, 0.5, 0.5], ["Ga", "1d", 0, 0, 0.5], ["Ga", "2g", 0, 0.5, 0.8525]]}}, "notes_on_the_results": {"notes": ["No lower state came from starting with parallel spins."]}, "run_times": {"relaxation_and_ground_state": ["The learned potential PET-MAD, first guess at the structure, which DFT may not use (10 atoms): 9 s on 4 vCPUs (AMD EPYC).", "r²SCAN single point, 5 runs (10 atoms): from 17 s (64 k-points, spin-polarised) to 40 s (432 k-points) on 4 vCPUs (Intel Xeon), summing to 2.5 min.", "r²SCAN relaxation, 2 runs (10 atoms): 20 s (196 k-points, 7 steps) and 21 s (432 k-points, 5 steps) on 16 vCPUs (Intel Xeon).", "r²SCAN single point with band energies (10 atoms, 256 k-points, bands at 121 k-points): 29 s on 16 vCPUs (Intel Xeon).", "Together these used 29 vCPU-minutes."]}}